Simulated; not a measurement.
{"formula": "LiSc2SbO6", "space_group": "R3", "property": "orbital make-up of the electronic states", "method": {"name": "r²SCAN, with Löwdin's projections of the states", "program": "our DFT code", "known_error": "In our tests on 61 crystals, our DFT code and VASP agreed within 0.05 eV on a centre and 1 point on a share nine times in ten, but another choice of orbitals often changes a share by 10 to 60% of itself, and typically moves a centre by 0.1 eV, or by 0.3 for an early metal's d and 0.7 for a metal's p."}, "notes": ["Our DFT code projects the states on free atoms' orbitals, made orthogonal by Löwdin's method, and our own script averages over energy, so counts and shares are approximate.", "A shell's centre is the mean energy of the middle 80% of its filled states, over all its element's atoms, and its marks are the means around their 10% and 90% points. Its count includes its share of the bonds, so a formally empty shell has one too.", "What a shell has below the lowest energy that is counted, as in the 2s bands of N, O and F, is left out, so its count can be short.", "Energies are from the valence-band top, and states are counted down to −12 eV, or −17 for Sb 5s. A shell may have gaps between its marks, so its centre is a mean and needn't be a level. Weight in a distant band can pull a mark far out, and the centre too.", "The shares of the highest filled and the lowest empty state are means over any states that are degenerate with them. Those within 0.3 eV can differ, since a flatter band nearby can outweigh that state.", "The rest of the states lies in shells that aren't named, such as most elements' outer s, or in no orbital, as between the atoms. At the lowest empty state it is so large that the named shells are a poor description. Most metals' empty p shells aren't projected on, so their neighbours' counts and shares take in part of that weight.", "The d shell of Sc is wide enough to take in part of the neighbours' states, so its weight in the filled states can be too high.", "These states are calculated without spin–orbit coupling, which would split Sb 5p.", "The remaining notes are on the crystal's structure and ground state.", "The gap in r²SCAN is typically 20 to 30% too narrow, by our tests."], "structure": {"cell": {"a": 5.279, "c": 14.368}, "sites": [["Li", "3a", 0, 0, 0], ["Sc", "3a", 0, 0, 0.2277], ["Sc", "3a", 0, 0, 0.7328], ["Sb", "3a", 0, 0, 0.5299], ["O", "9b", 0.0024, 0.3533, 0.7974], ["O", "9b", 0.0493, 0.6766, 0.289]], "relaxed_in": "r²SCAN", "starting_structure": "a calculated one from the Alexandria database"}, "values": {"filled_shells": {"Sc 3d": {"electrons_per_atom": 1.1, "centre_eV": -2.08, "lower_mark_eV": -4.1, "upper_mark_eV": -0.5}, "Sb 5s": {"electrons_per_atom": 0.7, "centre_eV": -7.0, "lower_mark_eV": -7.1, "upper_mark_eV": -6.5}, "Sb 5p": {"electrons_per_atom": 1.0, "centre_eV": -3.87, "lower_mark_eV": -4.2, "upper_mark_eV": -2.8}, "O 2p": {"electrons_per_atom": 5.0, "centre_eV": -1.57, "lower_mark_eV": -4.0, "upper_mark_eV": -0.2}}, "shares_within_0.3_eV_of_the_valence_band_top_percent": {"O 2p": 95, "Sc 3d": 3, "the rest": 2}, "shares_within_0.3_eV_of_the_conduction_band_bottom_percent": {"Sb 5s": 25, "O 2p": 23, "Sc 3d": 20, "Sb 5p": 1, "the rest": 31}, "shares_of_the_highest_filled_state_percent": {"O 2p": 96, "Sc 3d": 2, "the rest": 2}, "shares_of_the_lowest_empty_state_percent": {"Sb 5s": 24, "O 2p": 21, "Sc 3d": 14, "Sb 5p": 1, "the rest": 40}}, "ground_state": {"method": "r²SCAN", "program": "our DFT code", "energy_above_hull_meV_per_atom": 42, "magnetic_order": "none"}, "run_times": {"this_property": ["Our DFT code, r²SCAN single point with density of states (10 atoms, 6×6×6 k-mesh, 13×13×13 k-mesh for the density of states): 31 s on 16 vCPUs (Intel Xeon)."]}}